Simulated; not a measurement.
{"layers_of": "CH3C", "formula": "C2H3", "series": "Only the coverage changes.", "face": "NbSi₂(10-12)", "about": "Part of a network of reactions for the thermal atomic layer deposition of NbSi2 on itself. The slab was cut from the crystal at rev-vdW-DF2's lattice (a = 4.810, c = 6.607 Å), and is 7.6 Å thick, with its lowest 52% of atoms held and Si outermost. In rev-vdW-DF2 it had the lowest surface energy, by only 1 to 3%, of 24 endings of 6 low-index faces that aren't polar, each in its smallest cell, at chemical potentials midway between those of the film's equilibria with its two neighbouring solids. In rev-vdW-DF2's tests of this slab with Cl, CO and an adatom, a finer k-mesh than the energies' moved an energy of adsorption by up to 0.006 eV (0.5%), a wider cell (where the site was the same) by 0.01 eV (1.0%), and more held layers by 0.03 eV (2.5%), where the percentages are of those energies' mean size.", "method": "Plane-wave PAW DFT in our DFT code. rev-vdW-DF2 made the structures and vibrations, from starts that learned potentials proposed, and r²SCAN+rVV10, optB88-vdW and RPBE are single points on those structures. optB88-vdW is close kin to rev-vdW-DF2, so their agreement shows little. RPBE has no dispersion, so it binds large fragments too weakly, to the slab and to each other. A star marks what is adsorbed. Energies are electronic, with no zero-point energy unless they say so. PET-MAD ran with D3 dispersion. The slab is Nb27Si60, with its lowest 45 atoms held, in a cell of 1.53 nm² by 25 Å, with a dipole correction. Its k-mesh is 2×2 shifted for structures and 3×3 shifted for energies, which are extrapolated from a Gaussian smearing of 0.2 eV. Each energy had a search for lower electronic states. rev-vdW-DF2's also tested for a magnet, and the other methods have spin only where it found one. Each layer is the lowest that was found with every copy whole and touching the slab, and with no atom of the slab over about 1.8 Å from its site. It has to repeat with the cell, so an order that doesn't fit is missed. Copies may not come within bonding distance, of about 1.25 single bonds, except by metal, Si or B atoms, or as bare P. Nothing here tests a layer against breaking up, or against a compound of the film.", "known_errors": ["Against 9 binding energies of H, O and small molecules on Ru, Rh and Ir, derived from measurements, the mean absolute error was 0.33 eV (29% of the mean size) in rev-vdW-DF2, 0.49 (43%) in r²SCAN+rVV10, 0.33 (29%) in optB88-vdW and 0.29 (25%) in RPBE. In rev-vdW-DF2, all of them were too strong. RPBE's error is mostly that of NH₃ and two alkanes, which it binds too weakly or not at all. In rev-vdW-DF2, 7 differences between them of over 0.2 eV (0.61 on average) were 25% off, and 100% had the right sign. So rev-vdW-DF2 missed our pass mark (0.2 eV and 25%, with differences under 50% off and 85% right in sign). Trends between faces are barely tested. No measured case had a halogen, a precursor or a large ligand, or was on Mo or a compound.", "Against the 7 densest layers seen in vacuum on Ru and Rh, the mean absolute error was 0.10 of a layer (17% of the mean size) in rev-vdW-DF2, 0.14 (23%) in r²SCAN+rVV10, 0.10 (17%) in optB88-vdW and 0.08 (14%) in RPBE. Ours end where one more molecule binds by under 30 kT, partly at assumed temperatures, and Cl's and Br's were 56% and 31% too dense in rev-vdW-DF2, though slow sticking may limit the measured ones. Against 2 measured falls of binding with coverage on Ru, the mean absolute error was 0.18 eV (41% of the mean size) in rev-vdW-DF2, 0.15 (34%) in r²SCAN+rVV10, 0.18 (40%) in optB88-vdW and 0.07 (16%) in RPBE. So rev-vdW-DF2 met our pass mark (20% in the layers, and 0.2 eV and 50% in the falls). No measured case was of a large ligand, or on Mo or a compound.", "For 42 random fragments and faces, a search twice as long from another seed differed by 0.010 eV a copy on average over 216 counts (4% of their mean change with coverage), and 0.24 at worst, where no atom of the slab had moved by over 0.8 Å. Where one had, it was 0.037 eV a copy on average over 69 counts (11% of their mean change with coverage), and 0.23 at worst.", "In 54 random cases with no spin in the narrower cells, VASP's r²SCAN+rVV10 gave the changes in a copy's mean energy with coverage within 0.011 eV of this program's on average (2.4% of their mean size), and 0.05 eV at worst."], "search": "At each count the learned potential PET-MAD began 80 to 112 relaxations, of ordered and random arrangements and of changes to the lowest. Another learned potential also ranked the lowest, with short anneals. DFT relaxed up to 4 of each count, and a lower one may exist.", "reaction": "2 CH4(g) → CH3C* + 2.5 H2(g)", "how_to_read": "A further copy's energy is the mean for those added since the row before. Structures have z from the clean slab's highest atom, and leave out H. Distances between copies leave out H. Only the last listed copy vibrates, with everything else still, and it needn't be a typical one.", "clean_face_in_rev-vdW-DF2": {"sides_Å": [[14.34, 0.0], [-4.66, 10.7]], "repeats_of_its_smallest_cell": 3, "work_function_eV": 4.98, "highest_atoms_Å": "Si 5.95 6.00 -2.35; Si 2.73 2.43 -2.35; Si 9.18 9.56 -2.35; Si 8.94 4.89 -1.90; Si 5.71 1.33 -1.90; Si -2.18 8.46 -1.90; Si 10.46 1.90 -1.39; Si 2.58 9.04 -1.39; Si -0.65 5.47 -1.39; Nb 6.76 8.52 -1.57; Nb 3.54 4.95 -1.57; Nb 0.31 1.38 -1.57; Nb 6.58 3.77 -1.20; Nb 3.36 0.20 -1.20; Nb 9.81 7.34 -1.20; Nb 7.97 0.89 -0.74; Nb 0.08 8.02 -0.74; Nb 11.19 4.45 -0.74; Si 12.27 0.23 -0.66; Si 4.38 7.36 -0.66; Si 1.15 3.80 -0.66; Si 7.43 6.20 -0.40; Si 4.20 2.64 -0.40; Si -3.68 9.77 -0.40; Si 4.93 9.74 -0.03; Si 1.70 6.17 -0.03; Si 12.81 2.60 -0.03; Si 8.92 3.30 0.00; Si 1.03 10.43 0.00; Si -2.19 6.86 0.00"}, "layers": [{"copies": 1, "per_nm²": 0.7, "each_further_copy_eV": {"rev-vdW-DF2": 1.33, "r²SCAN+rVV10": 1.51, "optB88-vdW": 1.31, "RPBE": 2.03, "range": "0.72 eV, 47% of their mean size (0.20 eV without RPBE)", "signs": "agree"}, "in_rev-vdW-DF2": {"copies_by_their_bonds": {"C to 1 Nb and 2 Si": 1}, "bonds_to_the_slab_Å": {"C–Nb": "2.32", "C–Si": "1.84 to 1.89"}, "mean_bader_charge_e": -1.63, "work_function_eV": 4.83, "largest_move_of_a_slab_atom_Å": 0.52, "the_last_copy's_wavenumbers_cm-1": "138 180 191 336 388 619 989 1022 1044 1348 1422 1423 2902 2960 2970", "structure_Å": "C 0.44 2.73 0.34; C 0.96 2.32 1.72"}}, {"copies": 4, "per_nm²": 2.6, "each_further_copy_eV": {"rev-vdW-DF2": 1.45, "r²SCAN+rVV10": 1.65, "optB88-vdW": 1.41, "RPBE": 2.18, "range": "0.77 eV, 46% of their mean size (0.24 eV without RPBE)", "signs": "agree"}, "mean_of_all_copies_eV": {"rev-vdW-DF2": 1.42, "r²SCAN+rVV10": 1.61, "optB88-vdW": 1.39, "RPBE": 2.14}, "in_rev-vdW-DF2": {"copies_by_their_bonds": {"C to 1 Nb and 2 Si": 3, "C to 2 Nb and 1 Si": 1}, "bonds_to_the_slab_Å": {"C–Nb": "2.17 to 2.35", "C–Si": "1.82 to 1.87"}, "to_the_nearest_other_copy_Å": "4.26 to 4.80", "mean_bader_charge_e": -1.59, "work_function_eV": 4.49, "largest_move_of_a_slab_atom_Å": 0.32, "the_last_copy_is_bonded": "C to 1 Nb and 2 Si", "the_last_copy's_wavenumbers_cm-1": "137 182 187 323 403 644 992 1026 1056 1347 1420 1424 2894 2951 2963", "structure_Å": "C 3.73 6.33 0.35; C 4.24 5.95 1.74; C 0.49 2.79 0.35; C 1.01 2.42 1.73; C 7.42 2.55 0.63; C 6.89 2.63 2.05; C 6.92 9.91 0.35; C 7.44 9.55 1.74"}}, {"copies": 6, "per_nm²": 3.9, "each_further_copy_eV": {"rev-vdW-DF2": 1.78, "r²SCAN+rVV10": 2.05, "optB88-vdW": 1.76, "RPBE": 2.53, "range": "0.77 eV, 38% of their mean size (0.29 eV without RPBE)", "signs": "agree"}, "mean_of_all_copies_eV": {"rev-vdW-DF2": 1.54, "r²SCAN+rVV10": 1.76, "optB88-vdW": 1.51, "RPBE": 2.27}, "in_rev-vdW-DF2": {"copies_by_their_bonds": {"C to 1 Nb and 2 Si": 3, "C to 2 Nb and 1 Si": 3}, "bonds_to_the_slab_Å": {"C–Nb": "2.20 to 2.35", "C–Si": "1.83 to 1.86"}, "to_the_nearest_other_copy_Å": "4.27", "mean_bader_charge_e": -1.51, "work_function_eV": 4.27, "largest_move_of_a_slab_atom_Å": 0.28, "the_last_copy_is_bonded": "C to 2 Nb and 1 Si", "the_last_copy's_wavenumbers_cm-1": "140 171 179 289 343 440 970 985 1053 1337 1402 1422 2888 2939 2958", "structure_Å": "C 3.70 6.32 0.35; C 4.21 5.95 1.73; C 0.47 2.75 0.35; C 0.99 2.38 1.74; C 7.38 2.56 0.61; C 6.85 2.60 2.04; C 6.93 9.89 0.35; C 7.44 9.51 1.73; C 10.61 6.13 0.61; C 10.08 6.17 2.04; C -0.51 9.70 0.62; C -1.03 9.73 2.04"}}, {"copies": 7, "per_nm²": 4.6, "each_further_copy_eV": {"rev-vdW-DF2": 2.34, "r²SCAN+rVV10": 2.44, "optB88-vdW": 2.32, "RPBE": 3.22, "range": "0.90 eV, 35% of their mean size (0.12 eV without RPBE)", "signs": "agree"}, "mean_of_all_copies_eV": {"rev-vdW-DF2": 1.65, "r²SCAN+rVV10": 1.86, "optB88-vdW": 1.63, "RPBE": 2.41}, "in_rev-vdW-DF2": {"copies_by_their_bonds": {"C to 1 Nb and 2 Si": 4, "C to 2 Nb and 1 Si": 2, "C to 2 Nb and 2 Si": 1}, "bonds_to_the_slab_Å": {"C–Nb": "2.16 to 2.62", "C–Si": "1.82 to 1.93"}, "to_the_nearest_other_copy_Å": "3.31 to 4.25", "mean_bader_charge_e": -1.58, "work_function_eV": 4.16, "largest_move_of_a_slab_atom_Å": 0.48, "the_last_copy_is_bonded": "C to 2 Nb and 2 Si", "the_last_copy's_wavenumbers_cm-1": "141 173 247 276 370 608 992 1009 1049 1344 1398 1421 2911 2966 2979", "structure_Å": "C 3.73 6.28 0.39; C 4.25 5.85 1.75; C 10.69 6.19 0.61; C 10.17 6.22 2.04; C 6.98 9.87 0.34; C 7.48 9.50 1.73; C 7.40 2.50 0.61; C 7.00 2.58 2.08; C 4.13 1.16 0.84; C 3.59 0.86 2.23; C 0.41 2.83 0.37; C 0.85 2.68 1.82; C 1.98 9.48 0.26; C 2.43 9.12 1.67"}}, {"copies": 8, "per_nm²": 5.2, "mean_of_all_copies_eV": {"rev-vdW-DF2": 1.75, "r²SCAN+rVV10": 1.93, "optB88-vdW": 1.74, "RPBE": 2.53}, "in_rev-vdW-DF2": {"copies_by_their_bonds": {"C to 1 Nb and 2 Si": 5, "C to 1 Nb and 3 Si": 2, "C to 1 Nb; C to 2 Nb and 1 Si; H to 1 Nb": 1}, "bonds_to_the_slab_Å": {"C–Nb": "2.11 to 2.59", "C–Si": "1.81 to 2.18", "H–Nb": "2.19"}, "to_the_nearest_other_copy_Å": "3.12 to 3.45", "mean_bader_charge_e": -1.64, "work_function_eV": 3.99, "largest_move_of_a_slab_atom_Å": 1.16, "the_last_copy_is_bonded": "C to 1 Nb and 3 Si", "the_last_copy's_wavenumbers_cm-1": "160 216 229 317 377 555 999 1013 1058 1344 1411 1424 2889 2950 2977", "structure_Å": "C 3.70 6.45 0.42; C 4.07 6.25 1.88; C 11.48 2.23 0.26; C 11.01 2.03 1.69; C 4.16 1.14 0.75; C 4.00 1.05 2.26; C 7.42 4.64 0.78; C 6.88 4.35 2.16; C 7.00 9.82 0.35; C 7.52 9.27 1.67; C 0.50 2.76 0.34; C 0.80 2.21 1.72; C 11.08 6.37 0.42; C 10.72 5.64 1.68; C 0.29 5.94 0.26; C -0.17 5.70 1.69"}}, {"copies": 10, "per_nm²": 6.5, "mean_of_all_copies_eV": {"rev-vdW-DF2": 1.83, "r²SCAN+rVV10": 2.01, "optB88-vdW": 1.81, "RPBE": 2.65}, "in_rev-vdW-DF2": {"copies_by_their_bonds": {"C to 1 Nb and 2 Si": 6, "C to 2 Nb and 1 Si": 1, "C to 1 Nb and 3 Si": 1, "C to 1 Nb; C to 2 Nb and 1 Si; H to 1 Nb": 1, "C to 2 Nb and 2 Si": 1}, "bonds_to_the_slab_Å": {"C–Nb": "2.02 to 2.60", "C–Si": "1.79 to 2.13", "H–Nb": "2.25"}, "to_the_nearest_other_copy_Å": "2.80 to 3.37", "mean_bader_charge_e": -1.62, "work_function_eV": 3.76, "largest_move_of_a_slab_atom_Å": 1.13, "the_last_copy_is_bonded": "C to 2 Nb and 2 Si", "the_last_copy's_wavenumbers_cm-1": "213 228 270 324 400 623 992 1016 1046 1346 1401 1427 2890 2945 2958", "structure_Å": "C -0.12 9.95 0.51; C -0.61 9.89 1.98; C 0.57 2.72 0.33; C 1.10 2.24 1.67; C 3.69 6.28 0.38; C 3.97 5.71 1.75; C 7.51 4.80 0.92; C 7.12 4.69 2.38; C 10.58 8.71 0.94; C 10.23 8.65 2.42; C 3.42 9.74 0.35; C 2.96 9.33 1.73; C 0.31 5.89 0.22; C -0.11 5.64 1.66; C 6.87 9.93 0.44; C 7.15 9.47 1.86; C 11.26 6.04 0.45; C 10.86 5.32 1.71; C 9.88 2.34 0.20; C 10.21 1.84 1.61"}}, {"copies": 12, "per_nm²": 7.8, "mean_of_all_copies_eV": {"rev-vdW-DF2": 1.94, "r²SCAN+rVV10": 2.12, "optB88-vdW": 1.92, "RPBE": 2.77}, "in_rev-vdW-DF2": {"copies_by_their_bonds": {"C to 1 Nb and 2 Si": 5, "C to 1 Nb and 3 Si": 3, "C to 2 Nb and 1 Si": 1, "C to 2 Si": 1, "C to 1 Nb; C to 2 Nb and 1 Si; H to 1 Nb": 1, "C to 1 Nb and 1 Si": 1}, "bonds_to_the_slab_Å": {"C–Nb": "2.00 to 2.75", "C–Si": "1.79 to 2.14", "H–Nb": "2.27"}, "to_the_nearest_other_copy_Å": "2.85 to 3.11", "mean_bader_charge_e": -1.59, "work_function_eV": 3.61, "largest_move_of_a_slab_atom_Å": 1.01, "the_last_copy_is_bonded": "C to 1 Nb and 2 Si", "the_last_copy's_wavenumbers_cm-1": "181 250 311 329 397 566 991 1007 1056 1346 1433 1439 2909 2954 2980", "structure_Å": "C 10.95 6.10 0.58; C 10.42 5.98 2.02; C 6.99 9.85 0.34; C 7.39 9.28 1.70; C 11.13 9.11 1.09; C 10.96 9.35 2.57; C 4.33 1.75 1.03; C 3.98 1.84 2.50; C 11.52 2.24 0.21; C 11.16 2.01 1.67; C 3.60 9.39 0.27; C 3.21 9.14 1.71; C 0.33 5.78 0.22; C -0.16 5.53 1.64; C 0.27 9.73 0.43; C -0.04 9.02 1.73; C 0.52 2.70 0.31; C 0.80 2.05 1.66; C 8.21 1.91 1.12; C 8.07 1.91 2.61; C 3.71 6.28 0.34; C 3.88 5.67 1.73; C 7.26 4.80 0.77; C 6.94 4.93 2.25"}}, {"copies": 14, "per_nm²": 9.1, "mean_of_all_copies_eV": {"rev-vdW-DF2": 2.16, "r²SCAN+rVV10": 2.35, "optB88-vdW": 2.12, "RPBE": 3.01}, "in_rev-vdW-DF2": {"copies_by_their_bonds": {"C to 1 Nb and 2 Si": 7, "C to 2 Nb and 2 Si": 3, "C to 1 Nb and 1 Si": 3, "C to 3 Si": 1}, "bonds_to_the_slab_Å": {"C–Nb": "2.00 to 2.63", "C–Si": "1.79 to 2.40"}, "to_the_nearest_other_copy_Å": "2.75 to 3.13", "mean_bader_charge_e": -1.53, "work_function_eV": 3.62, "largest_move_of_a_slab_atom_Å": 1.22, "the_last_copy_is_bonded": "C to 1 Nb and 2 Si", "the_last_copy's_wavenumbers_cm-1": "179 251 277 289 446 623 979 1027 1098 1353 1429 1436 2912 2961 2988", "structure_Å": "C 9.38 5.46 0.63; C 9.49 5.63 2.14; C 8.25 11.39 0.27; C 8.61 10.70 1.57; C 0.34 8.83 1.17; C 0.18 8.78 2.66; C 6.55 7.03 0.61; C 6.78 7.70 1.94; C 4.04 1.08 0.76; C 3.63 1.01 2.22; C -1.10 6.04 0.28; C -0.60 5.68 1.67; C 0.44 2.69 0.40; C 0.68 2.39 1.88; C 11.76 3.55 1.15; C 11.63 3.27 2.62; C 9.88 -0.21 0.56; C 9.98 0.19 2.02; C 5.23 4.19 0.27; C 5.63 4.20 1.76; C 3.64 7.72 0.92; C 3.42 8.05 2.41; C 2.22 5.15 0.54; C 2.71 4.82 1.93; C 6.99 0.76 1.13; C 7.00 1.20 2.56; C -3.51 8.45 0.96; C -3.68 8.54 2.46"}}, {"copies": 15, "per_nm²": 9.8, "mean_of_all_copies_eV": {"rev-vdW-DF2": 2.2, "r²SCAN+rVV10": 2.39, "optB88-vdW": 2.16, "RPBE": 3.09}, "in_rev-vdW-DF2": {"copies_by_their_bonds": {"C to 1 Nb and 2 Si": 7, "C to 2 Nb and 2 Si": 3, "C to 1 Nb and 1 Si": 2, "C to 2 Nb and 1 Si": 2, "C to 3 Si": 1}, "bonds_to_the_slab_Å": {"C–Nb": "2.02 to 2.78", "C–Si": "1.78 to 1.98"}, "to_the_nearest_other_copy_Å": "2.78 to 3.16", "mean_bader_charge_e": -1.56, "work_function_eV": 3.65, "largest_move_of_a_slab_atom_Å": 1.75, "the_last_copy_is_bonded": "C to 1 Nb and 2 Si", "the_last_copy's_wavenumbers_cm-1": "187 302 318 380 415 685 982 1023 1043 1346 1439 1446 2921 2989 3034", "structure_Å": "C 3.39 7.65 1.04; C 3.45 7.57 2.59; C -1.29 5.95 0.29; C -0.76 5.53 1.65; C 3.87 1.01 0.84; C 3.41 1.06 2.29; C -0.13 8.62 1.23; C -0.43 8.45 2.69; C 7.79 2.73 0.80; C 7.39 2.87 2.25; C 6.36 7.25 0.46; C 6.50 7.75 1.88; C 11.58 3.48 1.12; C 11.46 3.38 2.60; C 7.70 11.30 -0.42; C 8.08 10.25 0.63; C 2.14 10.65 1.36; C 2.11 10.72 2.90; C -3.60 8.52 0.89; C -3.98 8.80 2.34; C 9.29 5.78 0.62; C 9.50 5.93 2.12; C 9.54 -0.20 0.90; C 10.00 0.40 2.22; C 2.07 4.89 0.56; C 2.26 4.48 2.01; C 5.00 4.18 0.21; C 5.12 4.63 1.64; C 0.12 2.48 0.37; C 0.33 1.89 1.77"}}, {"copies": 16, "per_nm²": 10.4, "mean_of_all_copies_eV": {"rev-vdW-DF2": 2.36, "r²SCAN+rVV10": 2.56, "optB88-vdW": 2.33, "RPBE": 3.28}, "in_rev-vdW-DF2": {"copies_by_their_bonds": {"C to 1 Nb and 2 Si": 7, "C to 2 Nb and 2 Si": 3, "C to 2 Nb and 1 Si": 2, "C to 1 Nb and 1 Si": 2, "C to 1 Nb and 3 Si": 1, "C to 3 Si": 1}, "bonds_to_the_slab_Å": {"C–Nb": "1.98 to 2.75", "C–Si": "1.78 to 2.37"}, "to_the_nearest_other_copy_Å": "2.74 to 3.04", "mean_bader_charge_e": -1.51, "work_function_eV": 3.56, "largest_move_of_a_slab_atom_Å": 1.36, "the_last_copy_is_bonded": "C to 2 Nb and 1 Si", "the_last_copy's_wavenumbers_cm-1": "264 310 361 409 458 550 933 1011 1080 1335 1436 1447 2982 3033 3250", "structure_Å": "C 5.61 5.36 0.18; C 5.37 5.02 1.64; C 7.70 2.72 0.63; C 7.37 2.79 2.10; C 2.48 10.56 1.43; C 2.45 10.64 2.96; C 0.17 8.90 1.11; C -0.02 8.80 2.59; C 0.30 2.87 0.50; C 0.60 2.67 1.98; C 2.28 5.13 0.59; C 2.41 4.96 2.11; C 10.65 8.33 0.92; C 10.67 8.15 2.43; C 12.84 0.76 0.47; C 12.92 0.44 1.99; C 9.86 -0.05 0.64; C 10.02 0.76 1.92; C 8.92 5.74 0.72; C 8.95 5.79 2.24; C -1.23 6.15 0.20; C -0.73 5.85 1.60; C 3.78 7.74 1.00; C 4.05 7.80 2.54; C 11.65 3.69 1.18; C 11.51 3.68 2.67; C 7.91 8.72 0.22; C 7.27 8.35 1.56; C 4.47 1.40 1.05; C 4.17 1.69 2.51; C -3.11 10.91 0.19; C -2.72 10.84 1.63"}}], "denser_layers": "The search stopped once further copies bound over 3.5 eV more weakly than a lone one on PET-MAD. The last rows may lie past any real saturation.", "unevenness": "In rev-vdW-DF2 these counts lie above patches of a thinner and a denser layer: 8 (0.24 eV a cell), 14 (0.41 eV a cell). Either the copies gather into islands, or the denser layer rebuilds the face, or the cell or the search missed a lower arrangement.", "whether_the_methods_agree_on_further_copies": {"margin_eV": 0.05, "on_each_member's_sign": {"agree": 4, "disagree": 0}, "on_each_pair's_order": {"agree": 6, "disagree": 0}}, "doubts": ["Some of these results are doubtful; see the notes after them."], "notes_on_the_results": {"doubts": ["With 8, 10, 12, 14, 15, 16 in the cell, atoms of the slab move by up to 1.8 Å, which the listed structures don't show. So those energies include a lifting of atoms or a rebuilding of the face, which wasn't searched for itself. They can lie several eV a cell above the lowest, so no further copy's energy is listed between such a row and the next."]}, "run_times": ["a search for a fragment's layers with the learned potential PET-MAD (177 atoms): 7,872 s on 16 vCPUs (AMD EPYC).", "anneals by molecular dynamics, and relaxations with a learned potential, and not DFT, 10 runs (92 to 167 atoms): 89 to 147 s each on one shared H100.", "relaxations with a learned potential, and not DFT, 10 runs (92 to 167 atoms): 1 to 3 s each on one shared H100.", "rev-vdW-DF2 relaxation of a slab in our DFT code, 39 runs (87 to 167 atoms): 33 to 548 s each on 16 vCPUs (AMD EPYC, Intel Xeon).", "rev-vdW-DF2 single point on a slab in our DFT code, with a search for lower electronic states, 12 runs (87 to 167 atoms): 16 to 539 s each on 16 vCPUs (AMD EPYC, Intel Xeon).", "r²SCAN+rVV10 single point on a slab in our DFT code, with a search for lower electronic states, 11 runs (87 to 167 atoms): 89 to 233 s each on 16 vCPUs (AMD EPYC).", "optB88-vdW single point on a slab in our DFT code, with a search for lower electronic states, 11 runs (87 to 167 atoms): 44 to 92 s each on 16 vCPUs (AMD EPYC).", "RPBE single point on a slab in our DFT code, with a search for lower electronic states, 11 runs (87 to 167 atoms): 24 to 82 s each on 16 vCPUs (AMD EPYC).", "rev-vdW-DF2 force constants of an adsorbate by finite differences in our DFT code, 10 runs (92 to 167 atoms): 361 to 734 s each on 16 vCPUs (AMD EPYC)."]}